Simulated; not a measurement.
{"formula": "BiMgTi(PO4)3", "space_group": "R3c", "property": "relaxed structure and formation energy", "method": {"name": "r²SCAN", "program": "dft", "known_error": "On oxides and halides in our tests, it missed measured formation enthalpies by 0.07 eV per atom and volumes by 1% on average. Its competing phases and elements may have used any of our builds. Put on one zero, their energies agreed within 0.13 meV per atom in nine of ten, but about one magnetic run in fifty ended in another state."}, "notes": ["A learned potential took the relaxation's first steps, and DFT finished it. No distortion of lower symmetry was looked for, except any that an order of spins or orbitals brings, so the crystal may be unstable against one.", "The values with spin–orbit coupling rest on a further run, with no atom moved. All the others leave it out. In our tests on four compounds of Pb, formation energies lay 0.12 eV per atom below measured enthalpies on average without the coupling, and 0.03 below with it.", "The hull is built from a list of measured and predicted phases of these elements, in the same method. Most of those were relaxed by a learned potential and then loosely by DFT, which in a few left the potential's cell as it was.", "In our tests the cohesive energies of 22 transition metals missed by 0.4 eV per atom on average, and a compound carries its elements' errors in proportion.", "Without spin–orbit coupling, which lowers free atoms of Tl, Pb, Bi and Po, the cohesive energy is too high.", "A label such as O1 counts that element's sites, in the structure's order.", "Our list of phases has no other structure of this formula, so none was compared.", "The relaxed crystal is itself among the listed phases, one from the Materials Project."], "structure": {"cell": {"a": 8.891, "c": 19.539}, "sites": [["Bi", "6a", 0, 0, -0.0018], ["Mg", "6a", 0, 0, 0.1604], ["Ti", "6a", 0, 0, 0.3161], ["P", "18b", 0.0063, 0.3226, 0.4192], ["O", "18b", 0.0075, 0.1907, 0.3649], ["O", "18b", 0.014, 0.2621, 0.4901], ["O", "18b", 0.1625, 0.4919, 0.7509], ["O", "18b", 0.1661, 0.0033, 0.7387]], "relaxed_in": "r²SCAN", "before_relaxation": {"source": "a calculated one from the Materials Project", "space_group": "R3c", "cell": {"a": 8.981, "c": 19.827}, "sites": [["Bi", "6a", 0, 0, 0], ["Mg", "6a", 0, 0, 0.161], ["Ti", "6a", 0, 0, 0.3168], ["P", "18b", 0.0087, 0.3225, 0.4192], ["O", "18b", 0.0094, 0.1905, 0.3651], ["O", "18b", 0.0216, 0.2634, 0.4894], ["O", "18b", 0.1585, 0.4914, 0.7525], ["O", "18b", 0.1651, 0.0011, 0.738]]}}, "values": {"formation_energy_eV_per_atom": -2.472, "energy_above_hull_meV_per_atom": 102, "cohesive_energy_eV_per_atom": 5.41, "band_gap_eV": 2.13, "gap_is_direct": true, "least_direct_gap_eV": 2.13, "density_g_per_cm3": 4.22, "volume_Å3_per_atom": 12.38, "magnetic_order": "none", "formation_energy_with_spin_orbit_eV_per_atom": -2.442, "band_gap_with_spin_orbit_eV": 2.13, "least_direct_gap_with_spin_orbit_eV": 2.13, "dimensions_of_bonding": 3, "is_polar": true, "nearest_neighbours_Å": {"P–O": 1.5, "Ti–O": 1.92, "Mg–O": 2.12, "Bi–O": 2.28}, "neighbours": {"Bi": "6 O at 2.28 Å", "Mg": "6 O (3 at 2.12 and 3 at 2.14 Å)", "Ti": "6 O (3 at 1.92 and 3 at 2.10 Å) [TiO₆ octahedron, angles 74 to 97°]", "P": "4 O at 1.50 to 1.59 Å", "O1": "1 P at 1.59 Å and 1 Ti at 1.92 Å (P–O–Ti 168°)", "O2": "1 P at 1.50 Å and 1 Bi at 2.28 Å (P–O–Bi 116°)", "O3": "1 P at 1.54 Å, 1 Mg at 2.14 Å and 1 Bi at 2.28 Å", "O4": "1 P at 1.55 Å, 1 Ti at 2.10 Å and 1 Mg at 2.12 Å"}, "shortest_distances_of_other_pairs_Å": {"Mg–Ti": 3.04, "Bi–Mg": 3.17, "Bi–Ti": 3.56}, "lowest_mixture_of_other_formulas": [{"formula": "BiPO4", "space_group": "P2_1/c", "share_of_atoms": 0.333, "formation_energy_eV_per_atom": -2.089, "structure_is_from": "the Materials Project"}, {"formula": "MgTi4(PO4)6", "space_group": "R-3", "share_of_atoms": 0.324, "formation_energy_eV_per_atom": -2.796, "structure_is_from": "the Materials Project"}, {"formula": "Mg2P2O7", "space_group": "P2_1/c", "share_of_atoms": 0.204, "formation_energy_eV_per_atom": -2.772, "structure_is_from": "the Materials Project"}, {"formula": "MgTi2O2(PO4)2", "space_group": "P2_1/c", "share_of_atoms": 0.139, "formation_energy_eV_per_atom": -2.928, "structure_is_from": "the Materials Project"}], "energy_above_that_mixture_meV_per_atom": 102}, "notes_on_the_results": {"notes": ["Through its 6 O, Bi shares a face with 1 Mg, and corners with 6 P. Through its 6 O, Mg shares faces with 1 Bi and 1 Ti, and corners with 6 P. Through its 6 O, Ti shares a face with 1 Mg, and corners with 6 P. Through its 4 O, P shares corners with 2 Bi, 2 Mg and 2 Ti.", "The formation energy is relative to rhombohedral Bi, hcp Mg, ω-Ti (lower in r²SCAN than its usual form), black P (measured enthalpies usually start from red P or else from white P, which lies higher) and O₂ molecules.", "No moments survive from a start with parallel spins.", "The band gap is direct, at Γ.", "Without spin–orbit coupling, a wide gap in r²SCAN of an oxide of Bi is typically within about 10% of the measured edge of absorption."]}, "run_times": {"relaxation_and_ground_state": ["The learned potential PET-MAD, first guess at the structure, which DFT may not use (36 atoms): 12 s on 4 vCPUs (Intel Xeon).", "r²SCAN single point, 2 runs (36 atoms): 15 s (16 k-points) and 53 s (3×3×3 k-mesh, spin-polarised) on 4 vCPUs (Intel Xeon).", "r²SCAN single point (36 atoms, 108 k-points): 35 s on 16 vCPUs (Intel Xeon).", "r²SCAN relaxation (36 atoms, 3×3×3 k-mesh, 7 steps): 14 s on 16 vCPUs (AMD EPYC).", "r²SCAN single point with band energies (36 atoms, 3×3×3 k-mesh, bands at 35 k-points): 21 s on 16 vCPUs (AMD EPYC).", "r²SCAN single point with band energies (36 atoms, 3×3×3 k-mesh, bands at 3 k-points): 20 s on 4 vCPUs (Intel Xeon).", "r²SCAN+SOC single point with band energies (36 atoms, 16 k-points, bands at 10 k-points): 24 s on 16 vCPUs (AMD EPYC).", "Together these used 32 vCPU-minutes."]}}